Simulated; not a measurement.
{"formula": "Y2Si(PO4)2(P2O7)", "space_group": "P2_12_12", "property": "elastic stiffness", "method": {"name": "r²SCAN, from the stresses under small strains with the atoms relaxed, at 0 K", "program": "dft", "known_error": "In our tests of r²SCAN on semiconductors and insulators without moments, the bulk modulus was typically 6% from the measured one (167 crystals), and the shear modulus 4%, mostly too high (57)."}, "notes": ["The remaining notes are on the crystal's structure and ground state.", "The gap in r²SCAN is typically 20 to 30% too narrow, by our tests."], "caution": "Some of these results are doubtful; see the notes after them.", "values": {"bulk_modulus_GPa": null, "shear_modulus_GPa": null, "young_modulus_GPa": null, "poisson_ratio": null, "elastically_stable": null, "elastic_constants_GPa": null, "density_g_per_cm3": 3.02}, "structure": {"cell": {"a": 7.008, "b": 16.356, "c": 5.461}, "sites": [["Y", "4c", 0.0938, 0.2837, 0.1324], ["Si", "2a", 0, 0, 0.5374], ["P", "4c", 0.088, 0.1692, 0.686], ["P", "4c", 0.1349, 0.4273, 0.6507], ["O", "2b", 0, 0.5, 0.5707], ["O", "4c", 0.0717, 0.0726, 0.7176], ["O", "4c", 0.0773, 0.7922, 0.8308], ["O", "4c", 0.0871, 0.1856, 0.4153], ["O", "4c", 0.093, 0.3981, 0.9033], ["O", "4c", 0.1226, 0.3656, 0.4512], ["O", "4c", 0.1645, 0.97, 0.3504], ["O", "4c", 0.2354, 0.6986, 0.1749]], "relaxed_in": "r²SCAN", "starting_structure": "a calculated one from the Materials Project"}, "ground_state": {"method": "r²SCAN", "program": "dft", "energy_above_hull_meV_per_atom": 11, "magnetic_order": "none"}, "notes_on_the_results": {"notes": ["A strain of about 1% moves atoms by up to 0.37 Å, too far for the stresses to be taken as linear in it, so there are no reliable elastic constants. The crystal is very soft along that motion, or unstable. Atoms of the site O1, counting that element's sites in the structure's order, move furthest, one of them roughly along [110], under the strain ε₁ = −1%, ε₄ = −1.5% (x along a and y in the plane of a and b).", "A linear fit to the stresses all the same gives, in GPa, C₁₁ = 153, C₁₂ = 27.6, C₁₃ = 18.5, C₂₂ = 129, C₂₃ = 33.8, C₃₃ = 58.9, C₄₄ = −8.7, C₅₅ = 23.4, C₆₆ = 36.5 (atoms relaxed under strains of about 1%, x along a and y in the plane of a and b). By those the crystal would be mechanically unstable. These numbers may be far off, and don't count as results."]}, "run_times": {"this_property": ["r²SCAN relaxation in a fixed cell for the elastic constants, 6 runs (44 atoms, 32 k-points): from 82 s (7 steps) to 2.3 min (9 steps) on 16 vCPUs (AMD EPYC), summing to 11 min."]}}